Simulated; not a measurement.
{"property": "formation energy and charge levels of a defect in a 2D semiconductor or insulator", "host": "monolayer MoSe₂ (2H)", "formula": "MoSe2", "defect": "W on a site of Mo beside a vacancy on a site of Se", "symbol": "W_Mo–v_Se", "series": ["Atoms on a site of Mo, beside a vacancy on a site of Se, in monolayer MoSe₂, with what is put in changing", "Monolayers with W on the site of a cation beside a vacancy on the site of an anion, with the host changing"], "method": "Plane-wave PAW DFT in our DFT code, on a free-standing monolayer that repeats only in its plane, with no symmetry and no vibrations. r²SCAN+rVV10 made 65 rough relaxations in a cell of 48 sites at one k-point, from different sites, remade bonds, random moves and net spins, and from the lowest neutral shapes among 120 relaxations in the learned potential PET-MAD and in another. r²SCAN+rVV10 relaxed the lowest few at each charge in the main cell of 108 sites at Γ, and HSE06, which has no dispersion here, relaxed the lowest few of those, and each charge's shape at the next. r²SCAN+rVV10 also tried HSE06's lowest. rev-vdW-DF2 relaxed only r²SCAN+rVV10's lowest, or failing that HSE06's. Each of these three functionals has its own lattice, which is held. Forces were brought under 0.025 eV/Å. The charges from −2 to +2 were tried. The screened hybrid is a single point on HSE06's structure. It is r²SCAN with a share of exact exchange that follows the sheet's calculated screening, from 6% at short range to 100% at long range. Spin–orbit coupling is only in the values that name it, which are single points with any moment along the normal. Each listed charge's lowest state in the main cell was tested by our DFT code's search for lower electronic states. A charged cell is corrected to a lone defect by our own form of the dielectric-slab correction (after Komsa and others, Phys. Rev. X 4, 031044), with r²SCAN+rVV10's static polarisabilities and the far atoms' potentials.", "lab_check_and_known_error": "This kind missed its lab check for levels, sites and ionisation energies, and passed it for the type of doping. The levels were measured by tunnelling in Mo and W dichalcogenides on substrates, while these sheets are free, and are themselves uncertain by 0.1 to 0.35 eV. With spin–orbit shifts added, HSE06's one-electron levels missed 21 measured depths by 0.30 eV on average (14% of the gap, against a mark of 10%), mostly by being shallower, and ordered 87% of clearly different pairs rightly. Its charge transition levels missed 12 by 0.29 eV (15%), the screened hybrid's by 0.27 (14%), and both ordered only 55% rightly. HSE06 had the measured type of doping in 24 of 26 cases, and the site, shape or spin in 10 of 14, some of them measured on thicker crystals, and two hosts' ionisation energies missed by 3% on average. Before doubtful measurements were set aside those were 25 of 29, 10 of 15 and, for three hosts, 6%. No formation energy was checked against a measurement. In r²SCAN+rVV10, and mostly in Mo and W dichalcogenides, a cell about twice as large moved formation energies and levels by 0.02 eV on average (under 1% of the mean energy or gap), though a shallow carrier's can move by 0.2. In that functional VASP repeated 49 formation energies to 0.02 eV on average (0.7% of their mean size), and 99 levels to under 0.01 eV (0.3% of the gap). In 59 cases from across this kind, a search with three times the starts found an HSE06 state that was over 0.1 eV lower (4% of a typical gap) at 10 of 195 charges, by up to 0.85 eV, though at none in a Mo or W dichalcogenide.", "definitions": "A defect counts as named while its guests stay near their sites and no other atom leaves its own by most of a bond. Other defects of the same atoms, such as swaps, weren't searched in full. Charge transition levels are thermodynamic, between the lowest shapes and spins found at each charge, and include the weakly screened energy of charging a sheet in vacuum. Of the band gaps, only the screened hybrid's and G₀W₀'s have that energy too, so a level just beyond another method's edge (a negative depth) can be inside a free sheet's gap. The screened hybrid's depths can be a few tenths of an eV too large, as its gap is mostly wider than G₀W₀'s and lacks spin–orbit coupling. A substrate or a dielectric would narrow the gap, and make donors and acceptors shallower. A carrier spreads over the cell if its mean weight on the outer half of the atoms is over 60% of that on all. A charge that is only such a carrier isn't counted, and a method that doesn't hold a charge has no value for its levels. A defect that is positive at mid-gap acts as a donor, and one that is negative as an acceptor, while a neutral one may still be a deep trap. There two charges are given where a level lies within 0.1 eV, and a neutral defect's spread carrier counts as given up. The screening length is 2π times the in-plane polarisability. One-electron levels are Kohn–Sham eigenvalues above that method's valence band, aligned by the far atoms with no charge correction. They're among the ten bands on either side of the last filled one, less those that spread over the cell. Without spin or spin–orbit coupling each holds two electrons. HSE06's solid reservoirs have r²SCAN+rVV10's cells, which are scaled to its own minimum unless they hold layers, chains or molecules. In a limit that is rich in one of the host's elements, the monolayer sets the other's, and no further compound is considered. A method in which the monolayer is unstable against its elements has no such limits. Heights count from the bent sheet, and nearest atoms are in Å from the defect's middle, with z along the normal. Moments are Hirshfeld's. A small v is a vacancy.", "notes": ["At the charge +2, r²SCAN+rVV10 didn't hold a further hole at the defect.", "At the charge +1, HSE06 didn't hold a further hole at the defect.", "In r²SCAN+rVV10 the level to the charge -2 lies well inside the conduction band, and isn't listed."], "host_values": {"lattice_constants_Å": {"HSE06": [3.281], "r²SCAN+rVV10": [3.304], "rev-vdW-DF2": [3.304]}, "bonds_in_HSE06_Å": {"Mo–Se": [2.51]}, "band_gap_eV": {"HSE06": 1.98, "screened hybrid": 2.44, "r²SCAN+rVV10": 1.57, "rev-vdW-DF2": 1.49, "r²SCAN+rVV10 with spin–orbit coupling": 1.46, "G₀W₀ from r²SCAN, on HSE06's structure": 2.18}, "valence_band_from_the_vacuum_eV": {"HSE06": -5.72, "screened hybrid": -5.99, "r²SCAN+rVV10": -5.58, "rev-vdW-DF2": -5.53, "r²SCAN+rVV10 with spin–orbit coupling": -5.48}, "static_screening_length_in_r²SCAN+rVV10_Å": 49.5, "carriers_trapped_by_the_perfect_sheet": {"about": "In the same cells and methods, the sheet with no defect was searched for a pair of holes or of electrons that traps itself, from joined atoms and broken bonds, and in HSE06 for a single carrier, from a few distortions. A positive depth means that they are lower trapped than in the band, and a negative one that the state is metastable. No barrier to trapping was calculated, and none of this was checked against a measurement.", "states": [{"carriers": "an electron", "structure_in_HSE06": "No bond is made or broken. The largest moment is 0.53 μB, on Mo.", "transition": "(0/-1)", "below_the_conduction_band_eV": {"HSE06": -0.29, "screened hybrid": -0.07}}]}, "formation_energy_eV_per_formula_unit": {"HSE06": -2.31, "r²SCAN+rVV10": -2.05, "rev-vdW-DF2": -1.85}}, "formation_energy_when_neutral_eV": {"from bcc W, bcc Mo and solid Se (P3_121)": {"HSE06": 3.2, "r²SCAN+rVV10": 3.27, "rev-vdW-DF2": 3.0}, "on the two limits": "They are lower bounds, since a guest's own compounds with the host's elements may form first, which can raise them by several eV.", "Mo-rich, with W from bcc W": {"HSE06": 2.05, "r²SCAN+rVV10": 2.25, "rev-vdW-DF2": 2.08}, "Se-rich, with W from bcc W": {"HSE06": 0.89, "r²SCAN+rVV10": 1.22, "rev-vdW-DF2": 1.15}}, "energy_to_part_it_into_its_two_neutral_defects_eV": {"HSE06": 0.01, "r²SCAN+rVV10": 0.01, "rev-vdW-DF2": 0.01}, "charge_with_the_Fermi_level_at_mid_gap": {"HSE06": "0", "screened hybrid": "0", "r²SCAN+rVV10": "0", "rev-vdW-DF2": "0"}, "charges_stable_within_the_gap": {"HSE06": [0, -1], "screened hybrid": [0, -1]}, "charge_transition_levels": [{"transition": "(0/-1)", "from_the_vacuum_eV": {"HSE06": -4.25, "screened hybrid": -4.23, "r²SCAN+rVV10": -4.24, "rev-vdW-DF2": -4.17, "r²SCAN+rVV10 with spin–orbit coupling": -4.23}, "above_the_valence_band_eV": {"HSE06": 1.48, "screened hybrid": 1.76, "r²SCAN+rVV10": 1.34, "rev-vdW-DF2": 1.37, "r²SCAN+rVV10 with spin–orbit coupling": 1.25}, "below_the_conduction_band_eV": {"HSE06": 0.5, "screened hybrid": 0.68, "r²SCAN+rVV10": 0.23, "rev-vdW-DF2": 0.13, "r²SCAN+rVV10 with spin–orbit coupling": 0.21}}], "agreement_of_the_methods": "HSE06, r²SCAN+rVV10 and rev-vdW-DF2 agree on the sign of the formation energy from the elements, and span 0.27 eV, or 8% of the largest. HSE06, screened hybrid, r²SCAN+rVV10 and rev-vdW-DF2 agree on its charge at mid-gap. From the vacuum, the 4 functionals' (0/-1) levels span 0.08 eV, or 4% of HSE06's gap.", "states": [{"charge": 0, "method": "HSE06", "net_spin_μB": 0, "structure": "One W lies 0.07 Å along the normal and 0.11 Å sideways from a site of Mo, with 5 Se at 2.48 and 2.50 (×4) Å and 6 Mo at 3.09 (×2), 3.25 (×2) and 3.35 (×2) Å. A site of Se is empty, and around it Mo–Mo is 3.10 Å, against 3.28 Å in the perfect sheet. The two sites are 2.51 Å apart.", "Bader_charges_e": ["W +1.02"], "one_electron_levels_in_the_gap_eV": {"HSE06": ["1.63: empty, 67% on Mo, 28% on Se, 6% on W", "1.74: empty, 45% on Mo, 30% on Se, 25% on W"], "r²SCAN+rVV10 with spin–orbit coupling": ["1.09 (×2): empty", "1.24 (×2): empty"]}, "nearest_atoms": ["W 0.00 -0.89 -0.14", "Se -1.58 -1.84 1.57", "Se 1.58 -1.84 1.57", "Se 0.00 0.90 -1.86", "Se 1.62 -1.95 -1.73", "Se -1.62 -1.95 -1.73", "Mo -1.55 1.78 -0.13", "Mo 1.55 1.78 -0.13", "Se -1.58 3.62 1.57", "Se 1.58 3.62 1.57", "Se 3.17 0.89 1.57", "Se -3.17 0.89 1.57", "Mo 3.25 -0.97 -0.08", "Mo -3.25 -0.97 -0.08", "Mo 1.62 -3.82 -0.03", "Mo -1.62 -3.82 -0.03"]}, {"charge": -1, "method": "HSE06", "net_spin_μB": 1, "structure": "One W lies 0.06 Å along the normal and 0.14 Å sideways from a site of Mo, with 5 Se at 2.49 and 2.51 (×4) Å and 6 Mo at 3.08 (×2), 3.27 (×2) and 3.37 (×2) Å. A site of Se is empty, and around it Mo–Mo is 3.26 Å, against 3.28 Å in the perfect sheet. The two sites are 2.52 Å apart.", "largest_moments_μB": ["Mo 0.64", "Mo 0.63", "W -0.19", "Mo -0.14"], "Bader_charges_e": ["W +1.01"], "one_electron_levels_in_the_gap_eV": {"HSE06": ["0.71: up, filled, 67% on Mo, 29% on Se", "0.08 (×2): down, filled, 62% on Mo, 26% on Se, 12% on W"], "r²SCAN+rVV10 with spin–orbit coupling": ["0.03: filled", "0.79: filled"]}, "charge_correction_eV": 0.72, "nearest_atoms": ["W 0.00 -0.88 -0.13", "Se -1.58 -1.84 1.57", "Se 1.58 -1.84 1.57", "Se 0.00 0.91 -1.86", "Se 1.61 -1.96 -1.72", "Se -1.62 -1.96 -1.72", "Mo 1.63 1.74 -0.17", "Mo -1.63 1.75 -0.17", "Se 1.60 3.59 1.55", "Se -1.60 3.59 1.55", "Se 3.19 0.87 1.58", "Se -3.19 0.87 1.58", "Mo 1.63 -3.83 -0.03", "Mo -1.63 -3.83 -0.03", "Mo -3.27 -0.99 -0.08", "Mo 3.27 -0.99 -0.08"]}], "run_times": ["r²SCAN+rVV10 single point in our DFT code (48 atoms): 16 s on 4 vCPUs (AMD EPYC).", "r²SCAN+rVV10 rough relaxations of the search, up to eight in turn, in our DFT code, 18 runs (47 atoms): 69 to 1,755 s each on 4 vCPUs (AMD EPYC, Intel Xeon).", "relaxations with a learned potential, and not DFT (47 atoms): 7 s on one shared H100.", "relaxations with the learned potential PET-MAD, and not DFT (47 atoms): 95 s on 16 vCPUs (AMD EPYC).", "r²SCAN+rVV10 single point in our DFT code, 4 runs (107 to 108 atoms): 37 to 122 s each on 16 vCPUs (AMD EPYC, Intel Xeon).", "r²SCAN+rVV10 relaxation in our DFT code, 10 runs (107 atoms): 68 to 350 s each on 16 vCPUs (AMD EPYC, Intel Xeon).", "HSE06 single point in our DFT code (108 atoms): 18 s on one H200.", "HSE06 relaxation in our DFT code, 2 runs (107 atoms): 12 to 17 s each on one H200.", "HSE06 relaxation in our DFT code (107 atoms): 26 s on one H100.", "HSE06 search for a lower electronic state in our DFT code, 2 runs (107 atoms): 40 to 49 s each on one H200.", "r²SCAN+rVV10 search for a lower electronic state in our DFT code, 2 runs (107 atoms): 244 to 321 s each on 16 vCPUs (AMD EPYC).", "screened hybrid single point in our DFT code (108 atoms): 23 s on one H200.", "screened hybrid single point with a search for a lower electronic state in our DFT code, 2 runs (107 atoms): 37 to 106 s each on one H200.", "rev-vdW-DF2 single point in our DFT code (108 atoms): 30 s on 16 vCPUs (AMD EPYC).", "rev-vdW-DF2 relaxation with a search for a lower electronic state in our DFT code, 2 runs (107 atoms): 73 to 159 s each on 16 vCPUs (AMD EPYC, Intel Xeon).", "r²SCAN+rVV10 spin–orbit single point in our DFT code (108 atoms): 14 s on one H200.", "r²SCAN+rVV10 spin–orbit single point with a search for a lower electronic state in our DFT code, 2 runs (107 atoms): 18 to 39 s each on one H200."]}